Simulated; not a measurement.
{"formula": "Bi2IrO6", "space_group": "Pc", "property": "surface energy and work function", "of": {"face": "(1 1 -1)", "terminations": ["O, with O at 0.20 Å and O at 0.56 Å beneath it as cut", "2 O, with Bi at 0.30 Å beneath it as cut"]}, "method": {"name": "r²SCAN on a slab", "program": "dft", "known_error": "In our r²SCAN tests on four faces of Fe and Ni, work functions were 0.25 to 1.0 eV too low, and Fe's mean surface energy matched measurement; other magnets' are untested."}, "notes": ["The slab was started in the crystal's magnetic order, and no other was tried at the face.", "The surface stress is rough: in our test on one face of a metal, it went from 0.8 to 1.9 N/m with the mesh and the thickness.", "The moments are sizes, for each element's outermost atoms, however deep those lie. Each is within a sphere whose radius is about 0.4 of its atom's shortest bond, so a change in that bond at the face changes the value by that alone.", "The slab's two sides differ, so its energy and stress are their means, and any pair of numbers is in the order of the terminations.", "The slab is bare and stoichiometric. A learned potential (PET-OMat) chose its cut and starting positions, from which r²SCAN relaxed it, with its middle held. A reconstruction may have been missed, and no other thickness was tried.", "The values leave out spin–orbit coupling.", "The remaining notes are on the crystal's structure and ground state.", "Without a U, r²SCAN can turn an insulating oxide or halide with moments into a metal.", "The magnetic orders were compared without spin–orbit coupling, which is strong on Ir, and can change which is lowest.", "r²SCAN can give a metal moments that are too large, or that the real one lacks, and can choose the wrong order."], "caution": "Some of these results are doubtful; see the notes after them.", "values": {"mean_surface_energy_J_per_m2": 0.68, "work_function_eV": [6.26, 5.52], "mean_tensile_surface_stress_averaged_over_directions_N_per_m": 0.3, "outer_atoms_move_out_from_slab_middle_A": [{"O": 0.58}, {"O": {"least": 0.04, "greatest": 0.46}}], "moment_within_spheres_of_topmost_atoms_μB": [{"Ir": 0.23}, {"Ir": 0.48}], "their_moment_within_spheres_in_the_crystal_μB": [{"Ir": 0.8}, {"Ir": 0.8}]}, "structure": {"cell": {"a": 8.783, "b": 5.273, "c": 5.273, "beta": 106.88}, "sites": [["Bi", "2a", 0, 0.2373, 0], ["Bi", "2a", 0.3157, 0.2637, 0.6532], ["Ir", "2a", 0.6539, 0.2494, 0.2643], ["O", "2a", 0.1525, 0.0076, 0.8086], ["O", "2a", 0.159, 0.4916, 0.3129], ["O", "2a", 0.4325, 0.3274, 0.1432], ["O", "2a", 0.6019, 0.0486, 0.5361], ["O", "2a", 0.6997, 0.4483, 0.9863], ["O", "2a", 0.874, 0.1717, 0.3788]], "relaxed_in": "r²SCAN", "starting_structure": "a guess, made by putting other elements into another crystal's structure, and relaxing or resizing it with learned potentials", "slab": {"atoms": 54, "thickness_A": 10.9, "surface_cell": {"a": 7.46, "b": 8.83, "gamma": 102.6}}}, "ground_state": {"method": "r²SCAN", "program": "dft", "energy_above_hull_meV_per_atom": 16, "magnetic_order": "antiferromagnetic"}, "notes_on_the_results": {"notes": ["Relaxing moves O atoms by up to 1.2 Å, so the values are of a face that has rearranged, and may no longer end as it was cut.", "The cut breaks 9.3 Bi–O (2.22 to 2.42 Å) and 3.1 Ir–O (1.94 to 1.95 Å) bonds per nm², besides 1.6 Bi–O (2.98 Å) contacts, for the two new faces together.", "The remaining notes are on the crystal's structure and ground state.", "Learned potentials relaxed some other structures of this formula and put them higher, and DFT didn't calculate them, so one may still be lower.", "Spin–orbit coupling takes the ground state's density of states at the Fermi level from 0.07 to 0.17 per eV per atom."]}, "run_times": {"this_property": ["The learned potential PET-OMat, first guess at the structure, which DFT may not use (18 atoms): 9 s on 4 vCPUs (AMD EPYC).", "The learned potential PET-OMat, screening and relaxations of candidate slabs, 5 runs: from 75 s (at most 96 atoms, 1 face) to 8.2 min (at most 96 atoms, 15 faces) on 16 vCPUs (AMD EPYC), summing to 19 min.", "r²SCAN relaxation in a fixed cell, 7 runs (spin-polarised, cell with vacuum): from 5.3 min (36 atoms, 35 k-points, 10 steps) to 13 min (72 atoms, 28 k-points, 10 steps) on 16 vCPUs (AMD EPYC), summing to 59 min.", "r²SCAN single point, 7 runs (spin-polarised): from 2.9 min (18 atoms, 1,001 k-points) to 11 min (72 atoms, 66 k-points, cell with vacuum) on 16 vCPUs, summing to 43 min.", "r²SCAN single point, 2 runs (spin-polarised): 3.8 min (36 atoms, 528 k-points) and 5.3 min (72 atoms, 66 k-points, cell with vacuum) on 32 vCPUs (AMD EPYC).", "r²SCAN single point with band energies (36 atoms, 77 k-points, bands at 29 k-points, spin-polarised, cell with vacuum): 6.1 min on 16 vCPUs (AMD EPYC).", "Together these used 39 vCPU-hours.", "These runs were for 5 cuts of its faces together."]}}